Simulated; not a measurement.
{"reaction": "BiCl2(OiPr) → BiCl2 + OiPr", "what": "Loss of OiPr from dichloro(isopropoxo)bismuth as a radical, in the gas", "ligands": {"OiPr": "isopropoxo"}, "about": "Each species is calculated as one uncharged molecule in vacuum, in its lowest form found, whatever its form in a real solid, liquid or vapour. Molecules are chosen to fill series, and some have never been made.", "series": ["Loss of OiPr from MCl2(OiPr) as a radical, in the gas", "Loss of X from BiCl2X as a radical, in the gas", "Loss of OiPr from Bi(OiPr)Z2 as a radical, in the gas"], "method": {"program": "The DFT code, in Gaussian basis sets, with all electrons and scalar relativity (X2C).", "structures": "Shapes, conformers and spins were searched with the learned potential OrbMol-v2. The lowest few of each spin were then relaxed in PBE0-D3(BJ), which also gave the harmonic vibrations. That used x2c-TZVPPall on C and H, and the energies' basis on other atoms.", "energies": "Single points on those structures, each with a search for lower electronic states, in x2c-TZVPPall (quadruple zeta from K on) with added diffuse functions, and with no counterpoise correction. Open shells are unrestricted, and so is a singlet where that lowers it. Each species has the spin that is lowest in ωB97M-V, which is the main method. ωB97M(2) is a double hybrid.", "CCSD(T)": "On restricted Hartree–Fock orbitals, in x2c-TZVPPall, plus MP2's change on going to x2c-QZVPPall with added diffuse functions. Hf to Hg instead have cc-pwCVTZ-PP and cc-pwCVQZ-PP, with core potentials. The valence is correlated, with any shells just under it, and the rest is frozen. It isn't extrapolated to a complete basis.", "thermal_terms": "An ideal gas at 1 bar, of rigid rotors with PBE0-D3(BJ)'s unscaled harmonic vibrations. The entropy of modes under about 100 cm⁻¹ is damped by Grimme's formula. Only one conformer counts, so entropies and free energies of floppy molecules are rough. All the methods share these terms, and the spin–orbit shift.", "charges_and_bond_orders": "Intrinsic charges and spin populations come from the DFT code's own form of intrinsic atomic orbitals, and bond orders are Wiberg–Mayer indices in similar orbitals.", "spin_orbit_coupling": "Its shift is that of self-consistent two-component PBE0, in a triple-zeta basis with spin–orbit core potentials on heavy atoms. A light degenerate radical has its first-order lowering instead, and a free F, Cl or Br atom has its hydride's shift plus that lowering (an atom's from the DFT code's built-in PBE atom)."}, "check_against_measurements": "This reaction counts as unchecked, as the check had too few cases like it. On 36 measured main-group bond enthalpies (nearly all to H, halogens or alkyls, and none of them to Ga or In), ωB97M-V is off by a mean of 10 kJ/mol (3.1%), and passes the marks that were set beforehand.", "check_of_the_search": "Of 139 random reactions that were searched again, with 2.5 times the effort and other random starts, 0 of 263 species and 2 of 32 saddles came out over 4 kJ/mol lower. The largest fall in a barrier was 41 kJ/mol (13%). The reaction enthalpies moved by a mean of 0.1 kJ/mol (0.04%). That leaves out 1 whose repeat hadn't ended.", "products_less_reactants": {"enthalpy_at_298_K_kJ_per_mol": {"ωB97M-V": 256.7, "PBE0-D3(BJ)": 248.6, "r²SCAN-D4": 249.0, "ωB97M(2)": 272.2, "CCSD(T)": 271.2}, "agreement": "The 5 values agree on its sign. They span 24 kJ/mol, or 9% of ωB97M-V's.", "its_parts_kJ_per_mol": {"ωB97M-V electronic energy": 288.0, "spin–orbit shift": -21.6, "PBE0-D3(BJ) zero-point energy": -9.6, "heating to 298 K": -0.1}, "PBE0-D3(BJ)_entropy_at_298_K_J_per_mol_K": 184, "ωB97M-V_Gibbs_energy_at_1_bar_kJ_per_mol": {"298 K": 202, "500 K": 162, "700 K": 123}, "D3(BJ)_dispersion's_part_of_PBE0's_value_kJ_per_mol": 15.1}, "the_broken_bond_in_PBE0-D3(BJ)": {"ligand": "OiPr", "distances_Å": {"Bi–O": 2.021}, "bond_order": 0.81, "relaxed_force_constant_N_per_m": 307, "ligand's_intrinsic_charge_e": -0.43, "ligand's_Bader_charge_e": -0.55, "electronic_energy_to_part_the_unrelaxed_fragments_kJ_per_mol": 287, "their_relaxation_afterwards_kJ_per_mol": {"the rest": -1, "the ligand": -7}}, "ceilings_on_the_rate": {"method": "A rough ceiling, as no path was searched: the equilibrium constant, times the rate at which the two products would rejoin if every collision of hard spheres 5 Å across did so, and at most kT/h. A barrier to rejoining, a change of spin or the need to line up makes the real rate lower, perhaps by powers of ten. It's the forward rate alone, in the high-pressure limit, so a small molecule at a reactor's pressure can be far slower, and a surface far faster. The rates aren't checked against measurements, and an error of 10 kJ/mol changes one 8-fold at 300 °C. The methods share their entropies, whose error can be tenfold too, and isn't in the spread.", "200 °C": {"log10_of_the_rate_per_s": {"ωB97M-V": -8.8, "PBE0-D3(BJ)": -7.9, "r²SCAN-D4": -7.9, "ωB97M(2)": -10.5, "CCSD(T)": -10.4}, "spread_across_methods_in_powers_of_ten": 2.6, "in_ωB97M-V": {"set_by": "the products' parting", "ΔH_kJ_per_mol": 255, "log10_of_the_prefactor_of_exp(−ΔH/RT)_per_s": 19.4}}, "300 °C": {"log10_of_the_rate_per_s": {"ωB97M-V": -3.8, "PBE0-D3(BJ)": -3.1, "r²SCAN-D4": -3.1, "ωB97M(2)": -5.2, "CCSD(T)": -5.1}, "spread_across_methods_in_powers_of_ten": 2.1, "in_ωB97M-V": {"set_by": "the products' parting", "ΔH_kJ_per_mol": 254, "log10_of_the_prefactor_of_exp(−ΔH/RT)_per_s": 19.3}}, "400 °C": {"log10_of_the_rate_per_s": {"ωB97M-V": -0.3, "PBE0-D3(BJ)": 0.3, "r²SCAN-D4": 0.3, "ωB97M(2)": -1.5, "CCSD(T)": -1.4}, "spread_across_methods_in_powers_of_ten": 1.8, "in_ωB97M-V": {"set_by": "the products' parting", "ΔH_kJ_per_mol": 252, "log10_of_the_prefactor_of_exp(−ΔH/RT)_per_s": 19.3}}}, "species": [{"species": "BiCl2(OiPr)", "name": "dichloro(isopropoxo)bismuth", "formula": "C3H7BiCl2O", "spin": "singlet", "starts_relaxed": {"by the learned potential": 32, "by DFT, until clearly higher": 2}, "in_PBE0-D3(BJ)": {"bonds_to_the_centre": [{"ligand": "Cl", "count": 2, "distances_Å": {"Bi–Cl": 2.44}, "bond_order": 0.81, "relaxed_force_constant_N_per_m": 188, "ligand's_intrinsic_charge_e": -0.41}, {"ligand": "OiPr", "count": 1, "distances_Å": {"Bi–O": 2.021}, "bond_order": 0.81, "relaxed_force_constant_N_per_m": 307, "ligand's_intrinsic_charge_e": -0.43}], "angles_degrees": {"Cl–Bi–Cl": [96], "Cl–Bi–O": [98]}, "centre's_charge_e": {"intrinsic": 1.26, "Bader": 1.66}, "dipole_moment_D": 2.65, "highest_filled_level_eV": -8.14, "orbital_gap_eV": 6.3, "zero_point_energy_kJ_per_mol": 262.2, "entropy_at_298_K_J_per_mol_K": 435, "strongest_harmonic_infrared_bands_[cm⁻¹,km/mol]": [[317, 80], [865, 41], [983, 123], [1138, 102], [3135, 72]], "atoms_Å": "Bi 0.000 0.000 0.000; Cl -0.317 -0.130 2.416; Cl -1.244 2.078 -0.296; C 2.643 3.053 -0.111; C 2.218 1.934 0.815; C 3.312 1.510 1.770; O 1.854 0.803 0.018; H 2.937 3.934 0.464; H 1.824 3.332 -0.774; H 3.493 2.737 -0.719; H 1.351 2.269 1.398; H 2.961 0.710 2.422; H 4.181 1.151 1.213; H 3.624 2.352 2.393"}}, {"species": "BiCl2", "name": "bismuth dichloride", "formula": "BiCl2", "spin": "doublet", "⟨S²⟩_in_ωB97M-V": 0.753, "starts_relaxed": {"by the learned potential": 8, "by DFT, until clearly higher": 3}, "in_PBE0-D3(BJ)": {"bonds_to_the_centre": [{"ligand": "Cl", "count": 2, "distances_Å": {"Bi–Cl": 2.427}, "bond_order": 0.91, "relaxed_force_constant_N_per_m": 201, "ligand's_intrinsic_charge_e": -0.38}], "angles_degrees": {"Cl–Bi–Cl": [99]}, "centre's_charge_e": {"intrinsic": 0.76, "Bader": 1.06}, "centre's_intrinsic_spin_population": 0.92, "dipole_moment_D": 3.56, "highest_filled_level_eV": -6.25, "orbital_gap_eV": 2.89, "zero_point_energy_kJ_per_mol": 4.7, "entropy_at_298_K_J_per_mol_K": 319, "strongest_harmonic_infrared_bands_[cm⁻¹,km/mol]": [[106, 2], [327, 71], [347, 27]], "atoms_Å": "Bi 0.000 0.000 0.000; Cl 1.203 -1.969 0.754; Cl -2.207 -0.580 0.827"}}, {"species": "OiPr", "name": "isopropoxyl radical", "formula": "C3H7O", "smiles": "CC(C)[O]", "spin": "doublet", "⟨S²⟩_in_ωB97M-V": 0.754}], "run_times": ["search over shapes, conformers and spins, with the learned potential OrbMol-v2, 3 runs (3 to 14 atoms): 9 to 75 s each on 4 vCPUs (AMD EPYC).", "PBE0-D3(BJ) relaxations and vibrations, in the DFT code (14 atoms): 336 s on 8 vCPUs (AMD EPYC).", "single points in four functionals, with PBE0's charges and bond orders, in the DFT code (14 atoms): 118 s on 8 vCPUs (AMD EPYC).", "PBE0-D3(BJ) relaxations and vibrations, in the DFT code, 2 runs (3 to 11 atoms): 35 to 240 s each on 4 vCPUs (AMD EPYC).", "single points in four functionals, with PBE0's charges and bond orders, in the DFT code, 2 runs (3 to 11 atoms): 49 to 51 s each on 4 vCPUs (AMD EPYC).", "PBE0 single points without and with spin–orbit coupling, in the DFT code (14 atoms): 16 s on 8 vCPUs (AMD EPYC).", "CCSD(T) in a triple-zeta basis, and MP2 in a quadruple-zeta one, in the DFT code (14 atoms): 270 s on 16 vCPUs (AMD EPYC).", "PBE0 single points without and with spin–orbit coupling, in the DFT code, 2 runs (3 to 11 atoms): 20 to 33 s each on 4 vCPUs (AMD EPYC).", "CCSD(T) in a triple-zeta basis, and MP2 in a quadruple-zeta one, in the DFT code, 2 runs (3 to 11 atoms): 29 to 95 s each on 8 vCPUs (AMD EPYC).", "PBE0-D3(BJ) single points of the two unrelaxed fragments, in the DFT code (3 atoms): 17 s on 4 vCPUs (AMD EPYC)."]}